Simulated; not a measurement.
{"formula": "La3Ag2Au4", "space_group": "C2/m", "property": "orbital make-up of the electronic states", "method": {"name": "r²SCAN, with Löwdin's projections of the states", "program": "our DFT code", "known_error": "In our tests on 61 crystals, our DFT code and VASP agreed within 0.05 eV on a centre and 1 point on a share nine times in ten, but another choice of orbitals often changes a share by 10 to 60% of itself, and typically moves a centre by 0.1 eV, or by 0.3 for an early metal's d and 0.7 for a metal's p."}, "notes": ["Our DFT code projects the states on free atoms' orbitals, made orthogonal by Löwdin's method, and our own script averages over energy, so counts and shares are approximate.", "A shell's centre is the mean energy of the middle 80% of its filled states, over all its element's atoms, and its marks are the means around their 10% and 90% points. Its count includes its share of the bonds, so a formally empty shell has one too.", "Energies are from the Fermi level, and states are counted down to −12 eV, or −17 for La 5d. A shell may have gaps between its marks, so its centre is a mean and needn't be a level. Weight in a distant band can pull a mark far out, and the centre too.", "Densities of states are of both spins, and are converged to about 5%, except beside narrow peaks and in dips. Those at the Fermi level are averaged over about 0.1 eV, so beside a steep edge they take in its tail.", "The rest of the states lies in shells that aren't named, such as most elements' outer s, or in no orbital, as between the atoms. Most metals' empty p shells aren't projected on, so their neighbours' counts and shares take in part of that weight.", "The d shell of La is wide enough to take in part of the neighbours' states, so its weight in the filled states and at the Fermi level can be too high.", "The f shell of La is empty in the free atom, so its count is mixed in from other states, and its weight in the filled states and at the Fermi level depends much on the projection.", "These states are calculated without spin–orbit coupling, which would split Au 5d."], "structure": {"cell": {"a": 11.184, "b": 4.724, "c": 9.091, "beta": 114.14}, "sites": [["La", "2a", 0, 0, 0], ["La", "4i", 0.3401, 0, 0.3244], ["Ag", "4i", 0.3763, 0, 0.7103], ["Au", "4i", 0.0643, 0, 0.3958], ["Au", "4i", 0.2808, 0, 0.9424]], "relaxed_in": "r²SCAN", "starting_structure": "a calculated one from the Alexandria database"}, "values": {"filled_shells": {"La 5d": {"electrons_per_atom": 2.2, "centre_eV": -2.52, "lower_mark_eV": -5.9, "upper_mark_eV": -0.2}, "La 4f": {"electrons_per_atom": 0.2, "centre_eV": -2.15, "lower_mark_eV": -5.5, "upper_mark_eV": -0.1}, "Ag 4d": {"electrons_per_atom": 9.8, "centre_eV": -5.03, "lower_mark_eV": -6.0, "upper_mark_eV": -3.7}, "Au 5d": {"electrons_per_atom": 9.6, "centre_eV": -4.72, "lower_mark_eV": -5.9, "upper_mark_eV": -3.5}}, "states_at_the_fermi_level_per_eV_per_atom": 0.76, "mean_states_per_eV_per_atom_in_ranges_from_the_fermi_level": {"−1.5 to 0 eV": 0.41, "−0.3 to 0 eV": 0.76, "0 to 0.3 eV": 0.75, "0 to 1.5 eV": 0.87}, "shares_at_the_fermi_level_percent": {"La 5d": 57, "La 4f": 7, "Au 5d": 4, "Ag 4d": 1, "the rest": 31}, "states_at_the_fermi_level_per_eV_per_atom_of_its_element": {"La 5d": 1.3, "La 4f": 0.16, "Ag 4d": 0.038, "Au 5d": 0.061}}, "ground_state": {"method": "r²SCAN", "program": "our DFT code", "energy_above_hull_meV_per_atom": 8, "magnetic_order": "none"}, "notes_on_the_results": {"notes": ["Within 1.5 eV of the Fermi level the density of states, per eV and atom and averaged over about 0.1 eV, is highest (1.24) at +1.15 eV. Within 1.5 eV of the Fermi level it is lowest (0.26) at −0.75 eV."]}, "run_times": {"this_property": ["Our DFT code, r²SCAN single point with density of states (9 atoms, 9×9×9 k-mesh, 16×16×16 k-mesh for the density of states): 1.8 min on 16 vCPUs (AMD EPYC)."]}}